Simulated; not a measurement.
{"formula": "Ni7SbAs2", "space_group": "I4/mmm", "property": "orbital make-up of the electronic states", "method": {"name": "r²SCAN, with Löwdin's projections of the states", "program": "our DFT code", "known_error": "In our tests on 61 crystals, our DFT code and VASP agreed within 0.05 eV on a centre and 1 point on a share nine times in ten, but another choice of orbitals often changes a share by 10 to 60% of itself, and typically moves a centre by 0.1 eV, or by 0.3 for an early metal's d and 0.7 for a metal's p."}, "notes": ["Our DFT code projects the states on free atoms' orbitals, made orthogonal by Löwdin's method, and our own script averages over energy, so counts and shares are approximate.", "A shell's centre is the mean energy of the middle 80% of its filled states, over all its element's atoms, and its marks are the means around their 10% and 90% points. Its count includes its share of the bonds, so a formally empty shell has one too.", "Energies are from the Fermi level, and states are counted down to −12 eV, or −17 for Sb 5s, Sb 5p, As 4s and As 4p. A shell may have gaps between its marks, so its centre is a mean and needn't be a level. Weight in a distant band can pull a mark far out, and the centre too.", "Densities of states are of both spins, and are converged to about 5%, except beside narrow peaks and in dips. Those at the Fermi level are averaged over about 0.1 eV, so beside a steep edge they take in its tail.", "The rest of the states lies in shells that aren't named, such as most elements' outer s, or in no orbital, as between the atoms. Most metals' empty p shells aren't projected on, so their neighbours' counts and shares take in part of that weight.", "These states are calculated without spin–orbit coupling, which would split Sb 5p."], "values": {"filled_shells": {"Ni 3d": {"electrons_per_atom": 8.9, "centre_eV": -2.09, "lower_mark_eV": -4.0, "upper_mark_eV": -0.9}, "Sb 5s": {"electrons_per_atom": 1.6, "centre_eV": -11.17, "lower_mark_eV": -12.2, "upper_mark_eV": -6.2}, "Sb 5p": {"electrons_per_atom": 3.7, "centre_eV": -5.28, "lower_mark_eV": -7.3, "upper_mark_eV": -2.4}, "As 4s": {"electrons_per_atom": 1.6, "centre_eV": -12.93, "lower_mark_eV": -13.7, "upper_mark_eV": -8.9}, "As 4p": {"electrons_per_atom": 3.9, "centre_eV": -5.37, "lower_mark_eV": -7.0, "upper_mark_eV": -2.4}}, "states_at_the_fermi_level_per_eV_per_atom": 0.66, "mean_states_per_eV_per_atom_in_ranges_from_the_fermi_level": {"−1.5 to 0 eV": 1.33, "−0.3 to 0 eV": 0.71, "0 to 0.3 eV": 0.58, "0 to 1.5 eV": 0.47}, "shares_at_the_fermi_level_percent": {"Ni 3d": 75, "As 4p": 11, "Sb 5p": 5, "Sb 5s": 1, "As 4s": 1, "the rest": 6}, "states_at_the_fermi_level_per_eV_per_atom_of_its_element": {"Ni 3d": 0.71, "Sb 5s": 0.073, "Sb 5p": 0.33, "As 4s": 0.031, "As 4p": 0.38}}, "structure": {"cell": {"a": 3.801, "c": 17.921}, "sites": [["Ni", "2a", 0, 0, 0], ["Ni", "4d", 0, 0.5, 0.25], ["Ni", "8g", 0, 0.5, 0.0987], ["Sb", "2b", 0, 0, 0.5], ["As", "4e", 0, 0, 0.173]], "relaxed_in": "r²SCAN", "starting_structure": "a calculated one from the Alexandria database"}, "ground_state": {"method": "r²SCAN", "program": "our DFT code", "energy_above_hull_meV_per_atom": 20, "magnetic_order": "none"}, "notes_on_the_results": {"notes": ["Within 1.5 eV of the Fermi level the density of states, per eV and atom and averaged over about 0.1 eV, is highest (3.41) at −1.40 eV. It stays above half of that from −2.18 to −1.12 eV, which reaches beyond those 1.5 eV. Within 1.5 eV of the Fermi level it is lowest (0.29) at the upper end of that range."]}, "run_times": {"this_property": ["Our DFT code, r²SCAN single point with density of states (10 atoms, 10×10×10 k-mesh, 18×18×18 k-mesh for the density of states): 36 s on 16 vCPUs (AMD EPYC)."]}}